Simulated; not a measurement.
{"series": "Permittivity and gap: perovskite BaTiO₃ with 6 Ca for Ba in 8 formula units, made neutral, with its cations in a quasi-random order, stress-free", "what_changes": "what makes it neutral", "about": "These values are gathered from the members' own records, and the series may have further members that aren't given here. A pair of members is compared in the methods that have both. The methods disagree on it if two put it in opposite orders, each by more than any stated margin, and it's otherwise too close to tell if one is within that margin. Signs are counted likewise. A percentage is null where the mean size is within the margin. Agreement between methods doesn't show that they're right.", "quantities": [{"quantity": "1000 over the mean static permittivity", "methods_and_checks": ["DFT in VASP at 0 K, in small ordered cells, from structures that the learned potential PET-MAD proposed. Each functional has its own relaxations. A ferroelectric cell's permittivity is that of one frozen domain. So a dopant or strain that makes it more polar can lower it here, and yet raise it at room temperature, by bringing the Curie point nearer. No such permittivity has a check against measurements. Of the checks against measurements that bear on such cells, r²SCAN+rVV10 passed 2 and missed 1, as the members' records say. It missed the check of changes with doping and alloying. A doped cell is one arrangement in one shape of cell, either of which can decide the sign of a change."], "members": [{"member": "6 Hf for Ti", "note": "As the cell repeats, its remaining Ba and Ti atoms form endless rows of sites under 4 Å apart. Its own record lists a doubt."}, {"member": "6 Zr for Ti", "note": "As the cell repeats, its remaining Ba and Ti atoms form endless rows of sites under 4 Å apart. Its own record lists a doubt."}]}, {"quantity": "the permittivity between fields of ±1 MV/cm along the most polarisable axis", "methods_and_checks": ["DFT in VASP at 0 K, in small ordered cells, from structures that the learned potential PET-MAD proposed. Each functional has its own relaxations. For such cells it has no check against measurements. A doped cell is one arrangement in one shape of cell, either of which can decide the sign of a change."], "members": [{"member": "6 Hf for Ti", "note": "As the cell repeats, its remaining Ba and Ti atoms form endless rows of sites under 4 Å apart. Its own record lists a doubt."}, {"member": "6 Zr for Ti", "note": "As the cell repeats, its remaining Ba and Ti atoms form endless rows of sites under 4 Å apart. Its own record lists a doubt."}]}, {"quantity": "the gap, in eV", "methods_and_checks": ["DFT in VASP at 0 K, in small ordered cells, from structures that the learned potential PET-MAD proposed. Each functional has its own relaxations, but for the hybrids and any G₀W₀, which are on the r²SCAN+rVV10 structures. Of the checks against measurements that bear on such cells, HSE06 passed 1 and missed none, as the members' records say. A doped cell is one arrangement in one shape of cell, either of which can decide the sign of a change."], "members": [{"member": "6 Hf for Ti", "note": "As the cell repeats, its remaining Ba and Ti atoms form endless rows of sites under 4 Å apart. Its own record lists a doubt.", "r²SCAN+rVV10": 3.7, "PBEsol": 3.25, "LDA": 3.21, "HSE06": 4.9, "dielectric-dependent hybrid": 5.26}, {"member": "6 Zr for Ti", "note": "As the cell repeats, its remaining Ba and Ti atoms form endless rows of sites under 4 Å apart. Its own record lists a doubt.", "r²SCAN+rVV10": 3.65, "PBEsol": 3.19, "LDA": 3.17, "HSE06": 4.81, "dielectric-dependent hybrid": 5.11}], "agreement": {"margin": 0.02, "all methods": {"on_each_member's_sign": {"agree": 2, "disagree": 0}, "on_each_pair's_order": {"agree": 1, "disagree": 0}}, "PBEsol against r²SCAN+rVV10": {"on_each_member's_sign": {"agree": 2, "disagree": 0}, "on_each_pair's_order": {"agree": 1, "disagree": 0}, "mean_difference": -0.455, "mean_absolute_difference_as_percent_of_the_mean_size": 12.4}, "LDA against r²SCAN+rVV10": {"on_each_member's_sign": {"agree": 2, "disagree": 0}, "on_each_pair's_order": {"agree": 1, "disagree": 0}, "mean_difference": -0.485, "mean_absolute_difference_as_percent_of_the_mean_size": 13.2}, "HSE06 against r²SCAN+rVV10": {"on_each_member's_sign": {"agree": 2, "disagree": 0}, "on_each_pair's_order": {"agree": 1, "disagree": 0}, "mean_difference": 1.18, "mean_absolute_difference_as_percent_of_the_mean_size": 32.1, "mean_absolute_difference_in_changes_between_members_as_percent_of_their_mean_size": 80.0}, "dielectric-dependent hybrid against r²SCAN+rVV10": {"on_each_member's_sign": {"agree": 2, "disagree": 0}, "on_each_pair's_order": {"agree": 1, "disagree": 0}, "mean_difference": 1.51, "mean_absolute_difference_as_percent_of_the_mean_size": 41.1, "mean_absolute_difference_in_changes_between_members_as_percent_of_their_mean_size": 200.0}}}]}